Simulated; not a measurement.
{"material": "amorphous Al₃₉Sr₂₆Hf₂₃Sc₁₂ oxide", "family": "amorphous high-κ oxides", "design": {"base": "Al", "second": "Hf", "second_percent": 23, "third": "Sc", "third_percent": 12, "fourth": "Sr", "fourth_percent": 26, "nitrogen": 0}, "nominal_atomic_percent": {"Al": 15.69, "Hf": 9.26, "O": 59.76, "Sc": 4.83, "Sr": 10.46}, "method": "One cell of this glass, which learned potentials quenched from the melt and DFT then relaxed. One cell's values scatter about the glass's. Springs kept the hot anions from pairing. So fast a quench leaves more disorder than a real glass has, and the composition may really crystallise or unmix. VASP then calculated the cells in r²SCAN+rVV10 at one k-point, without spin. A cell counts as relaxed if no force is over 0.15 eV/Å. A learned potential proposes how the ions follow a strain or a field, and directions in which it slides are pinned. That can leave one cell's modulus a fifth too high. The moduli are Voigt's averages, an upper bound. Neighbours are counted within 1.32 times the cation's usual distance to its three nearest anions, and their means are over the cations. The mean bond length averages each kind of bond's median. The formation energy is from the elements' crystals and molecules, whose runs had their own cutoff and k-meshes, with no correction. The electrons' responses are plain r²SCAN's. The spectrum is of independent electrons on a finer mesh, with the empty bands raised by HSE06's shift. Tauc's line is fitted where α is 30,000 to 200,000 per cm, and no gap is given where it ends well below the cells' lowest transitions. The index is at 633 nm, from ε∞ in a finite field, with that spectrum's dispersion.", "check_against_measurements": {"summary": "Against measurements on dense films and bulk glasses of oxides and oxynitrides, this method's mean error, and its root-mean-square error in a change, were: density 1% low and 5% (45 cases); Young's modulus 18% low and 21% (29 cases); index 1% high and 3% (34 cases); dielectric constant κ 3% low and 37% (76 cases); Tauc gap 13% low and 23% (31 cases, and 1 with no value). Over amorphous materials of all sorts, they were 1% high and 2% for 50 bond lengths, and 1% high and 13% for 53 coordination numbers. No formation energy or thermal conductivity was compared.", "properties": {"density": {"bar": "met", "least_change_taken_as_resolved": "12%"}, "Young's modulus": {"bar": "missed, with an error in a change of 21% (23% among films), against a bar of 11% and 64% for predicting no change", "least_change_taken_as_resolved": "26%"}, "refractive index": {"bar": "missed, with an error in a change of 4.1% among films, against a bar of 3.5% and 19% for predicting no change", "least_change_taken_as_resolved": "7%"}, "dielectric constant κ": {"bar": "missed, with an error in a change of 37% (45% among films), against a bar of 15% and 90% for predicting no change", "least_change_taken_as_resolved": "57%"}, "Tauc gap": {"bar": "missed, with an error in a change of 23%, against a bar of 9% and 39% for predicting no change", "least_change_taken_as_resolved": "26%"}, "mean bond length": {"bar": "missed, with an error in a change of 2.7% among films, against a bar of 2% and 22% for predicting no change", "least_change_taken_as_resolved": "4%"}, "mean coordination number": {"bar": "missed, with an error in a change of 13% (15% among films), against a bar of 10% and 69% for predicting no change", "least_change_taken_as_resolved": "17%"}}}, "atoms_in_the_cell": {"Al": 15, "Hf": 9, "O": 58, "Sc": 5, "Sr": 10}, "density_g_per_cm3": 5.025, "youngs_modulus_gpa": 78.417, "mean_coordination": 5.436, "mean_bond_length_angstrom": 2.164, "formation_energy_ev_per_atom": -3.446, "static_dielectric_constant": 13.358, "refractive_index": 1.815, "tauc_gap_ev": 5.634, "bulk_modulus_gpa": 69.962, "shear_modulus_gpa": 29.857, "electronic_dielectric_constant": 3.22, "hse06_gap_between_levels_at_gamma_ev": 5.139, "failures": [], "structure_from_the_learned_potential": {"cubic_cell_side_angstrom": 11.03, "positions_angstrom": {"Al": [[7.695, 8.689, 3.53], [2.993, 0.404, 4.322], [9.459, 10.346, 2.625], [10.758, 6.214, 4.541], [6.117, 1.869, 0.299], [8.348, 3.797, 1.712], [5.427, 3.853, 5.704], [0.504, 1.324, 2.595], [0.0, 3.565, 0.368], [6.983, 6.587, 9.219], [4.615, 2.572, 3.105], [9.038, 6.404, 1.402], [7.028, 9.796, 0.617], [6.648, 3.326, 8.711], [5.218, 10.071, 5.411]], "Hf": [[3.748, 7.532, 10.527], [7.653, 1.231, 6.973], [1.028, 2.611, 8.308], [2.04, 8.333, 5.605], [9.535, 8.049, 9.771], [5.556, 7.324, 5.058], [0.494, 8.131, 2.0], [1.829, 9.891, 8.384], [6.206, 6.812, 1.377]], "O": [[1.963, 0.325, 2.888], [8.208, 7.486, 8.314], [8.828, 10.785, 7.306], [10.987, 9.286, 9.27], [7.94, 7.887, 1.965], [3.568, 6.905, 5.266], [7.765, 10.412, 2.109], [8.03, 2.215, 8.665], [5.614, 2.837, 9.973], [3.482, 9.885, 5.01], [0.278, 3.245, 6.61], [5.947, 3.308, 4.104], [0.23, 1.969, 0.995], [3.75, 3.851, 6.128], [5.865, 0.374, 6.369], [0.658, 0.732, 8.407], [3.165, 9.409, 10.111], [9.171, 9.457, 4.118], [10.647, 6.437, 9.069], [1.674, 8.091, 3.549], [10.235, 6.721, 2.897], [7.569, 2.403, 1.107], [8.243, 9.538, 10.414], [9.388, 5.285, 5.322], [2.632, 8.2, 7.592], [3.446, 0.104, 8.046], [2.728, 6.11, 9.613], [2.012, 7.499, 0.814], [9.648, 4.584, 0.871], [7.64, 7.252, 4.629], [6.107, 9.289, 4.088], [5.96, 2.86, 7.108], [6.042, 0.139, 11.019], [1.363, 4.62, 0.556], [7.739, 6.599, 10.844], [2.928, 2.952, 8.596], [10.828, 3.357, 9.63], [5.362, 6.686, 3.153], [10.332, 7.254, 0.471], [8.726, 3.559, 3.393], [4.772, 2.207, 1.394], [5.551, 8.656, 0.725], [4.59, 0.898, 3.715], [7.579, 5.366, 2.118], [0.649, 2.377, 4.004], [9.934, 0.841, 3.212], [1.024, 9.847, 6.471], [3.254, 3.609, 3.29], [7.072, 4.971, 8.613], [5.338, 7.261, 9.232], [0.878, 4.935, 4.361], [6.127, 5.455, 5.745], [8.739, 2.139, 5.652], [2.592, 1.483, 5.669], [4.522, 6.0, 0.685], [10.73, 9.851, 1.567], [0.259, 7.336, 5.736], [5.499, 8.683, 6.523]], "Sc": [[7.644, 5.235, 4.25], [0.942, 6.209, 10.496], [3.937, 1.791, 7.196], [10.181, 3.449, 4.746], [2.125, 3.443, 4.908]], "Sr": [[3.874, 10.703, 1.289], [9.726, 0.47, 9.887], [5.391, 9.787, 8.684], [10.835, 0.614, 5.759], [2.967, 5.991, 2.885], [3.764, 5.98, 7.511], [3.57, 3.869, 10.864], [9.46, 4.854, 7.876], [7.481, 1.392, 3.525], [9.283, 8.538, 6.385]]}}, "structure_relaxed_by_dft": {"cubic_cell_side_angstrom": 11.011, "positions_angstrom": {"Al": [[7.654, 8.679, 3.483], [2.981, 0.396, 4.319], [9.435, 10.333, 2.614], [10.741, 6.224, 4.517], [6.118, 1.857, 0.3], [8.328, 3.779, 1.709], [5.442, 3.839, 5.7], [0.495, 1.312, 2.599], [0.059, 3.598, 0.467], [6.952, 6.579, 9.181], [4.615, 2.563, 3.103], [8.993, 6.391, 1.387], [7.006, 9.773, 0.617], [6.671, 3.33, 8.706], [5.213, 10.06, 5.397]], "Hf": [[3.663, 7.477, 10.474], [7.675, 1.235, 6.992], [1.077, 2.651, 8.317], [2.036, 8.316, 5.605], [9.51, 8.053, 9.731], [5.515, 7.309, 5.018], [0.464, 8.119, 1.961], [1.837, 9.874, 8.388], [6.164, 6.788, 1.33]], "O": [[1.945, 0.312, 2.891], [8.131, 7.544, 8.299], [8.857, 10.76, 7.263], [10.986, 9.296, 9.287], [7.896, 7.862, 1.93], [3.533, 6.874, 5.258], [7.731, 10.382, 2.118], [8.087, 2.249, 8.672], [5.633, 2.852, 9.969], [3.475, 9.856, 4.998], [0.286, 3.233, 6.612], [5.947, 3.305, 4.093], [0.199, 1.952, 0.985], [3.765, 3.808, 6.108], [5.902, 0.384, 6.33], [0.706, 0.772, 8.508], [3.152, 9.393, 10.101], [9.151, 9.415, 4.08], [10.598, 6.469, 8.998], [1.623, 8.085, 3.533], [10.197, 6.705, 2.874], [7.579, 2.36, 1.114], [8.237, 9.538, 10.409], [9.371, 5.294, 5.303], [2.618, 8.159, 7.607], [3.483, 0.078, 8.015], [2.654, 6.026, 9.58], [1.959, 7.477, 0.762], [9.633, 4.58, 0.876], [7.602, 7.235, 4.58], [6.079, 9.281, 4.059], [5.993, 2.852, 7.104], [6.028, 0.134, 10.988], [1.398, 4.661, 0.767], [7.704, 6.569, 10.803], [2.982, 2.935, 8.567], [0.032, 3.608, 9.676], [5.312, 6.7, 3.108], [10.284, 7.233, 0.444], [8.707, 3.553, 3.388], [4.773, 2.186, 1.395], [5.535, 8.641, 0.697], [4.58, 0.898, 3.727], [7.533, 5.34, 2.095], [0.649, 2.384, 3.987], [9.907, 0.842, 3.219], [1.062, 9.86, 6.479], [3.251, 3.591, 3.28], [7.081, 4.975, 8.558], [5.289, 7.206, 9.206], [0.875, 4.935, 4.361], [6.107, 5.453, 5.724], [8.739, 2.148, 5.656], [2.567, 1.469, 5.665], [4.463, 5.98, 0.657], [10.682, 9.854, 1.517], [0.242, 7.346, 5.724], [5.491, 8.667, 6.495]], "Sc": [[7.624, 5.225, 4.233], [0.87, 6.101, 10.458], [3.969, 1.759, 7.16], [10.168, 3.453, 4.734], [2.127, 3.439, 4.9]], "Sr": [[3.878, 10.646, 1.291], [9.784, 0.449, 10.026], [5.407, 9.717, 8.679], [10.831, 0.627, 5.785], [2.901, 5.951, 2.831], [3.754, 5.932, 7.493], [3.55, 3.83, 10.871], [9.46, 4.836, 7.83], [7.459, 1.375, 3.563], [9.208, 8.499, 6.338]]}}, "run_times": ["melt and quench on the learned potential PET-MAD-S 1.6 (with VASP's single points, to correct its pressure), 6 runs (97 to 99 atoms): 5,646 to 6,748 s each on 4 vCPUs (AMD EPYC).", "r²SCAN+rVV10 relaxation in VASP, 6 runs (97 to 99 atoms): 391 to 1,497 s each on 16 vCPUs (AMD EPYC, Intel Xeon).", "r²SCAN response to a field in VASP, 4 runs (97 to 99 atoms): 1,035 to 1,874 s each on 16 vCPUs (AMD EPYC, Intel Xeon).", "r²SCAN+rVV10 force constants in VASP, 4 runs (97 to 99 atoms): 534 to 1,041 s each on 16 vCPUs (AMD EPYC, Intel Xeon).", "r²SCAN+rVV10 elastic constants in VASP, 5 runs (97 to 99 atoms): 1,187 to 2,754 s each on 16 vCPUs (AMD EPYC, Intel Xeon).", "HSE06 levels in VASP, 4 runs (97 to 99 atoms): 133 to 271 s each on 16 vCPUs (AMD EPYC, Intel Xeon).", "r²SCAN optical spectrum in VASP, 4 runs (97 to 99 atoms): 761 to 1,243 s each on 16 vCPUs (AMD EPYC).", "r²SCAN+rVV10 elastic constants in VASP, with no result: 1,910 s on 16 vCPUs (Intel Xeon)."]}